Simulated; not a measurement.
{"formula": "Fe2Pd8Te", "space_group": "C2/m", "property": "Bader charges", "method": {"name": "r²SCAN, with Bader's analysis of the density", "program": "our DFT code", "known_error": "In our tests on over 100 crystals, our DFT code's and VASP's mean charges of an element differed by 0.01 e in the median, and by about 0.3 e at most, in perchlorates, where our DFT code's match a calculation with all the electrons."}, "notes": ["Sites are numbered by element in the order of the structure's list, and are given only where an element's atoms differ by 0.05 e or more.", "A Bader charge is not an oxidation state: in a salt it's usually smaller, and in an alloy it also counts how the atoms share the space.", "Our own script averages the atoms' charges, and gives any maximum of the density on a bond between two like atoms of a non-metal or metalloid to those atoms.", "Electrons between the atoms, as in an electride, count as an atom's unless the density has a maximum there.", "The values leave out spin–orbit coupling.", "The remaining notes are on the crystal's structure and ground state.", "r²SCAN can give a metal moments that are too large, or that the real one lacks, and can choose the wrong order."], "caution": "The crystal's structure or ground state is in some doubt; see the notes after the results.", "structure": {"cell": {"a": 13.947, "b": 4.048, "c": 6.178, "beta": 105.6}, "sites": [["Fe", "4i", 0.2798, 0, 0.3462], ["Pd", "4i", 0.1007, 0, 0.4685], ["Pd", "4i", 0.1802, 0, 0.9247], ["Pd", "4i", 0.3416, 0, 0.7724], ["Pd", "4i", 0.4558, 0, 0.2669], ["Te", "2a", 0, 0, 0]], "relaxed_in": "r²SCAN", "starting_structure": "a calculated one from the Alexandria database"}, "values": {"mean_charges_e": {"Fe": 0.83, "Pd": -0.24, "Te": 0.3}, "charges_of_unlike_sites_e": {"Pd1": -0.25, "Pd2": -0.25, "Pd3": -0.31, "Pd4": -0.17}, "mean_basin_volumes_Å3": {"Fe": 10.6, "Pd": 16.0, "Te": 19.0}}, "ground_state": {"method": "r²SCAN", "program": "our DFT code", "energy_above_hull_meV_per_atom": 39, "magnetic_order": "ferromagnetic", "kind_of_order_is_decided_in_this_method": false}, "notes_on_the_results": {"notes": ["The remaining notes are on the crystal's structure and ground state.", "The magnetic order is undecided, since the lowest states are too close to rank with confidence."]}, "run_times": {"this_property": ["Our DFT code, r²SCAN single point with Bader charges (11 atoms, 576 k-points, spin-polarised): 74 s on 16 vCPUs (AMD EPYC)."]}}